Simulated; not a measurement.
{"formula": "PdSe2", "space_group": "P2_1/c", "property": "point defect", "of": {"defect": "O on Se's site"}, "method": {"name": "r²SCAN+rVV10 supercell at one k-point, searched from several starting structures in PBEsol, corrected for its size, and set against HSE06's band edges", "program": "VASP 6.6.1, with our DFT code for the band edges and the permittivity, and pydefect 0.10.1 for the correction"}, "notes": ["Charges from +2 to −2 were calculated, in a supercell of 48 atoms whose images lie 10.1 Å apart. There, at one mean-value k-point, away from Γ, VASP relaxed 16 defect structures with PBEsol, and then, with r²SCAN+rVV10, the best at each charge that the defect held. A relaxation stops, often at its first step in the second functional, once it is predicted to gain under 4 meV more in the first or 8 meV in the second, and that gain is counted. One that runs out of steps may have up to 50 meV left. The size correction (after Kumagai and Oba) uses a static permittivity of 9.0 to 18.1 by axis.", "O₂ is taken as no richer than at 1000 K and 1 bar, and all else is at 0 K."], "caution": "Some of these results are doubtful; see the notes after them.", "values": {"host_band_gap_eV": 1.04, "stable_charges": [0], "transition_levels": [], "formation_energy_with_fermi_level_at_valence_band_top_eV": {"0": 1.06, "-1": 2.29, "-2": 3.57}, "formation_energy_with_fermi_level_in_mid_gap_eV": 1.06, "growth_for_these_energies": {"favours_the_defect": "most", "chemical_potentials_from_elements_at_0_K_eV": {"O": -1.1, "Se": -0.18}, "in_equilibrium_with": ["O₂ gas at 1000 K and 1 bar", "solid PdSe from the Materials Project"]}}, "structure": {"cell": {"a": 4.176, "b": 5.723, "c": 5.88, "beta": 110.62}, "sites": [["Pd", "2a", 0, 0, 0], ["Se", "4e", 0.191, 0.1098, 0.6658]], "relaxed_in": "r²SCAN+rVV10", "starting_structure": "a calculated one from the Alexandria database"}, "ground_state": {"method": "r²SCAN+rVV10", "program": "our DFT code", "energy_above_hull_meV_per_atom": 10, "magnetic_order": "none"}, "notes_on_the_results": {"notes": ["Aligned by the mean electrostatic potential, HSE06's valence-band top lies 0.43 eV below r²SCAN+rVV10's, and its conduction-band bottom 0.19 eV above r²SCAN+rVV10's, whose gap is 0.42 eV with the supercell's settings. Unless it is said below, a deep level stays put while those edges move, so its depth changes by that edge's shift.", "The defect is neutral at every Fermi level, with no level in the gap. No negative state was found to be stable in the gap (though the crossing (0/−1) lies only 0.19 eV inside the conduction band).", "At a charge of 0, it has 1 Se at 1.85 Å and 2 Pd at 2.21 to 2.24 Å, where Se had 1 Se at 2.40 Å and 2 Pd at 2.45 Å, and lies 0.6 Å off the site.", "At a charge of −2 it or the atoms near it can rearrange, but the best such structure that was found misses being stable by 0.43 eV where it comes nearest: it has 1 Se at 1.78 Å and 1 Pd at 2.13 Å, where Se had 1 Se at 2.40 Å and 2 Pd at 2.45 Å (of which 1 Pd is now 3.22 Å away), and lies 0.5 Å off the site.", "At a charge of −1, where it isn't stable, the last carriers may be the band's own, which only so small a cell holds near the defect. An electron that might trap itself beside it wasn't sought. Only the nearest neighbours are listed, so longer bonds may be left out.", "The remaining notes are on the crystal's structure and ground state.", "The crystal lies 10 meV per atom above another structure of this formula, one built by analogy with a form of PtSe₂, in space group P-3m1.", "In r²SCAN+rVV10, a gap as narrow as this crystal's is often half the real one, or less."], "on_the_method": {"known_error": "This sort of defect wasn't checked systematically, but donors' levels deeper than 0.1 eV were 0.4 eV from measured ones on average, and anion vacancies' 0.6 eV; formation energies were 0.5 eV off for Schottky and Frenkel pairs, nearly all in halides, and a like calculation of neutral oxygen vacancies was 0.8 eV off."}}, "run_times": {"this_property": ["Our DFT code, r²SCAN single point, 2 runs (6 atoms): 7 s (72 k-points) and 16 s (320 k-points) on 4 vCPUs (AMD EPYC).", "Our DFT code, r²SCAN single point with band energies (6 atoms, 162 k-points, bands at 277 k-points): 10 s on 16 vCPUs (AMD EPYC).", "Our DFT code, r²SCAN single point with band energies, 2 runs (6 atoms, 162 k-points): 10 s (bands at 15 k-points) and 12 s (bands at 44 k-points) on 4 vCPUs (AMD EPYC).", "Our DFT code, HSE06 single point with band energies (6 atoms, 126 k-points, bands at 8 k-points): 2.4 min on 16 vCPUs (Intel Xeon).", "Our DFT code, r²SCAN single point with band energies (6 atoms, 160 k-points, bands at 4 k-points): 16 s on 4 vCPUs (Intel Xeon).", "Our DFT code, r²SCAN DFPT Γ-point phonons, permittivity and Born charges with their ground state (6 atoms, 320 k-points, further k-points of its own for the field's response): 1.8 min on 16 vCPUs (Intel Xeon).", "pydefect, finite-size charge corrections, 15 runs: 1 to 3 s each on 4 vCPUs (AMD EPYC), summing to 30 s.", "Its runs, timed or not, include those on the perfect crystal, and any on an element, but not those behind its hull of competing phases."]}}